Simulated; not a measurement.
{"fragment": "Al(C2H5)2I", "formula": "AlC4H10I", "face": "η₂-CuAl(001)", "about": "Part of a network of reactions for the thermal atomic layer deposition of CuAl on itself. The slab was cut from the crystal at rev-vdW-DF2's lattice (a = 12.064, b = 4.085, c = 6.914 Å), and is 11.3 Å thick, with its lowest 70% of atoms held and Al and Cu outermost. That cell is monoclinic, with β = 124.9°. In rev-vdW-DF2 it had the lowest surface energy of 43 endings of 6 low-index faces that aren't polar, each in its smallest cell, at chemical potentials midway between those of the film's equilibria with its two neighbouring solids. In rev-vdW-DF2's tests of this slab with Cl, CO and an adatom, a finer k-mesh than the energies' moved an energy of adsorption by up to 0.02 eV (1.6%), a wider cell (where the site was the same) by 0.01 eV (1.1%), and more held layers by 0.05 eV (3.6%), where the percentages are of those energies' mean size. The film is taken to be this form of the crystal, though it may grow in another, or be amorphous.", "method": "Plane-wave PAW DFT. rev-vdW-DF2 made the structures and vibrations, from starts that learned potentials proposed, and r²SCAN+rVV10, optB88-vdW and RPBE are single points on those structures. optB88-vdW is close kin to rev-vdW-DF2, so their agreement shows little, and RPBE has no dispersion, so it binds large fragments too weakly. A star marks what is adsorbed. Each fragment is alone in its cell on a clean face, where a film that grows is crowded and rough. Energies are electronic, with no zero-point energy unless they say so. The slab is Al60Cu55, with its lowest 80 atoms held, in a cell of 1.23 nm² by 30 Å, with a dipole correction. Its k-mesh is 2×2 shifted for structures and 3×3 shifted for energies, which are extrapolated from a Gaussian smearing of 0.2 eV. Each energy had a search for lower electronic states. rev-vdW-DF2's also tested for a magnet, and the other methods have spin only where it found one. Free molecules and solids were relaxed in rev-vdW-DF2 too, in cells and meshes of their own, and each method has one cutoff for them and the slab. Atoms count as bonded within 1.22 times the sum of their covalent radii plus 0.1 Å, and hollows of different stacking aren't told apart. Wavenumbers are with the slab held still, so by the reduced mass the stretch of a bond to one of its atoms is too low, by up to about half where that atom is much the lighter.", "search": "The learned potential PET-MAD relaxed 112 starts, which were made by docking it at random sites. It then tried 96 changes to the lowest. Another learned potential relaxed 144 more starts. DFT relaxed 5 of the proposed structures.", "known_errors": ["Against 9 binding energies of H, O and small molecules on Ru, Rh and Ir, derived from measurements, the mean absolute error was 0.33 eV (29% of the mean size) in rev-vdW-DF2, 0.49 (43%) in r²SCAN+rVV10, 0.33 (29%) in optB88-vdW and 0.29 (25%) in RPBE. In rev-vdW-DF2, all of them were too strong. RPBE's error is mostly that of NH₃ and two alkanes, which it binds too weakly or not at all. In rev-vdW-DF2, 7 differences between them of over 0.2 eV (0.61 on average) were 25% off, and 100% had the right sign. So rev-vdW-DF2 missed our pass mark (0.2 eV and 25%, with differences under 50% off and 85% right in sign). Trends between faces are barely tested. No measured case had a halogen, a precursor or a large ligand, or was on Mo or a compound.", "In all 26 whole reactions that were checked against tabulated enthalpies (of metal halides, carbonyls and RuO₄), all four methods put the way from the gaseous precursor to the film too far uphill, by a mean 1.6 to 1.9 eV a molecule (47% to 57% of the mean size). Their spread doesn't show this error, and how it's shared among the steps is unknown.", "A random 75 early fragments were searched again, about three times as hard and from another seed. In rev-vdW-DF2 that found a state over 0.1 eV lower (3% of a mean formation energy) in 6 of them, by at most 0.8 eV. The larger ones among them had had about 50 to 65 starts on PET-MAD, where later ones have 112."], "first_starts_that_became_something_else_on_PET-MAD": {"Al(C2H5)2* + I*": 4}, "adsorption_energy_eV": {"reaction": "Al(C2H5)2I(g) → Al(C2H5)2I*", "rev-vdW-DF2": -1.91, "r²SCAN+rVV10": -2.06, "optB88-vdW": -1.98, "RPBE": -0.69, "range": "1.37 eV, 83% of their mean size (0.15 eV without RPBE)", "signs": "agree"}, "formation_energy_eV": {"reaction": "Al(solid) + 4 CH4(g) + HI(g) → Al(C2H5)2I* + 3.5 H2(g)", "rev-vdW-DF2": -0.07, "r²SCAN+rVV10": 0.04, "optB88-vdW": -0.37, "RPBE": 1.54, "range": "1.91 eV, 378% of their mean size (0.41 eV without RPBE)", "signs": "differ"}, "desorption": {"about": "Whole, by detailed balance with an ideal gas, assuming that every collision sticks with no barrier, on 15 sites a nm². It may react sooner. The adsorbate's atoms vibrate harmonically on a rigid slab, with imaginary modes and those under 50 cm⁻¹ raised to that, which understates the entropy of what is loosely bound.", "°C": [200, 300, 400], "rev-vdW-DF2_zero_point_change_on_adsorbing_eV": -0.0, "free_energy_of_adsorption_at_10_Pa_eV": {"rev-vdW-DF2": [-0.5, -0.22, 0.06], "r²SCAN+rVV10": [-0.66, -0.38, -0.1], "optB88-vdW": [-0.58, -0.3, -0.02], "RPBE": [0.71, 1.0, 1.28]}, "log10_rate_constant_per_s": {"rev-vdW-DF2": [-1.6, 1.8, 4.1], "r²SCAN+rVV10": [-3.3, 0.4, 2.9], "optB88-vdW": [-2.4, 1.1, 3.6], "RPBE": [11.3, 12.5, 13.2], "range": [14.6, 12.1, 10.3], "range_without_RPBE": [1.7, 1.4, 1.2]}}, "in_rev-vdW-DF2": {"bonded": "Al to 1 Al and 1 Cu; C to 1 Al; I to 1 Al", "bonds_to_the_slab_Å": {"Al1–Cu(s)": [2.38], "Al1–Al(s)": [2.7], "C2–Al(s)": [2.24], "I16–Al(s)": [2.78]}, "own_bonds_Å": {"Al1–C2": 2.16, "C2–C5": 1.54, "Al1–C9": 1.98, "C9–C12": 1.53, "Al1–I16": 2.8}, "bader_charge_e": -0.31, "bader_charges_e": {"Al1": 1.99, "C2": -0.87, "C5": 0.02, "C9": -0.64, "C12": 0.03, "I16": -0.75}, "work_function_eV": {"clean": 4.09, "with_it": 4.04}, "d_band_centre_of_the_bonded_atoms_when_clean_eV": -3.45, "largest_move_of_a_slab_atom_Å": 0.39, "wavenumbers_cm-1": "31 44 59 68 83 84 100 109 120 150 166 199 225 257 267 294 390 458 584 609 872 897 928 939 980 982 1158 1171 1191 1212 1357 1363 1367 1391 1435 1440 1442 1450 2843 2858 2907 2910 2919 2945 2964 2971 2981 3012", "poses_and_their_eV_above_it_on_the_structures_mesh": [["Al to 1 Al and 1 Cu; C to 1 Al; I to 1 Al", 0.0], ["Al to 1 Al and 1 Cu; C to 1 Al; I to 1 Al", 0.03], ["Al to 1 Al and 1 Cu; C to 1 Al; I to 1 Al", 0.06], ["Al to 1 Al and 1 Cu; C to 1 Al; I to 1 Al", 0.12]], "structure_Å": "Al1 0.00 0.00 2.17; C2 -2.12 -0.41 2.34; H3 -2.84 -1.08 1.81; H4 -1.70 -1.17 3.04; C5 -2.88 0.66 3.13; H6 -3.39 1.36 2.45; H7 -3.65 0.21 3.78; H8 -2.22 1.26 3.77; C9 0.56 1.12 3.70; H10 0.22 0.65 4.64; H11 0.02 2.09 3.63; C12 2.07 1.37 3.73; H13 2.42 1.86 2.81; H14 2.63 0.42 3.82; H15 2.37 2.01 4.57; I16 1.06 -2.52 2.75; Al(s) -1.81 0.04 0.17; Cu(s) 0.69 0.31 -0.09; Al(s) 1.65 -1.99 0.09"}, "run_times": ["a search for a fragment's poses with the learned potential PET-MAD (131 atoms): 1,241 s on 16 vCPUs (AMD EPYC).", "relaxations with a learned potential, and not DFT (131 atoms): 26 s on one shared H100.", "rev-vdW-DF2 relaxation of a slab, 6 runs (115 to 131 atoms): 109 to 691 s each on 16 vCPUs (Intel Xeon).", "rev-vdW-DF2 single point on a slab, with a search for lower electronic states, 3 runs (115 to 131 atoms): 36 to 782 s each on 16 vCPUs (AMD EPYC, Intel Xeon).", "r²SCAN+rVV10 single point on a slab, with a search for lower electronic states, 2 runs (115 to 131 atoms): 228 to 275 s each on 16 vCPUs (AMD EPYC).", "optB88-vdW single point on a slab, with a search for lower electronic states, 2 runs (115 to 131 atoms): 117 to 135 s each on 16 vCPUs (AMD EPYC, Intel Xeon).", "RPBE single point on a slab, with a search for lower electronic states, 2 runs (115 to 131 atoms): 76 to 85 s each on 16 vCPUs (AMD EPYC, Intel Xeon).", "rev-vdW-DF2 force constants of an adsorbate by finite differences in the DFT code, 3 runs (131 atoms): 772 to 1,341 s each on 16 vCPUs (AMD EPYC, Intel Xeon)."]}